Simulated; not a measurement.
{"step": "SiFCH3* → CH3* + SiF*", "face": "Ir(111)", "about": "Part of a network of reactions for the thermal atomic layer deposition of Ir on itself. The slab was cut from the crystal at rev-vdW-DF2's lattice (a = 3.859 Å), and is 11.1 Å thick, with its lowest 67% of atoms held. In rev-vdW-DF2's tests of this slab with Cl, CO and an adatom, a finer k-mesh than the energies' moved an energy of adsorption by up to 0.02 eV (1.0%), a wider cell (where the site was the same) by 0.05 eV (2.3%), and more held layers by 0.06 eV (2.9%), where the percentages are of those energies' mean size.", "method": "Plane-wave PAW DFT in our DFT code. rev-vdW-DF2 made the structures and vibrations, from starts that learned potentials proposed, and r²SCAN+rVV10, optB88-vdW and RPBE are single points on those structures. optB88-vdW is close kin to rev-vdW-DF2, so their agreement shows little, and RPBE has no dispersion, so it binds large fragments too weakly. A star marks what is adsorbed. Each fragment is alone in its cell on a clean face, where a film that grows is crowded and rough. Energies are electronic, with no zero-point energy unless they say so. The slab is Ir96, with its lowest 64 atoms held, in a cell of 1.03 nm² by 27.5 Å, with a dipole correction. Its k-mesh is 2×2 shifted for structures and 3×3 shifted for energies, which are extrapolated from a Gaussian smearing of 0.2 eV. Each energy had a search for lower electronic states. rev-vdW-DF2's also tested for a magnet, and the other methods have spin only where it found one. Wavenumbers are with the slab held still, so by the reduced mass the stretch of a bond to one of its atoms is too low, by up to about half where that atom is much the lighter. Reactants and products are each at their lowest found, and apart, from runs that aren't among those timed here. Atoms count as bonded within 1.22 times the sum of their covalent radii plus 0.1 Å, and hollows of different stacking aren't told apart.", "search": "The learned potential PET-MAD began 18 scans and 40 guesses with the bonds half made, and refined the lowest, which it also tried at 24 other places. Another learned potential climbed from 32 copies of the lowest tops. DFT tried 2 of the lowest paths, and a lower one may exist. Moves between sites and conformers are taken to be faster than the step. One calculator jumped between all these structures, which is the likely cause of any warning on its trajectory's energy.", "known_errors": ["Against 15 barriers of small molecules on Ru, Rh, Ir and NiAl, derived from measurements (three are those of functionals that match molecular beams, one of them RPBE), the mean absolute error was 0.41 eV (46% of the mean size) in rev-vdW-DF2, 0.50 (55%) in r²SCAN+rVV10, 0.35 (39%) in optB88-vdW and 0.16 (18%) in RPBE. On average rev-vdW-DF2 put the 7 from the gas 0.56 eV (77%) too low, the 5 splittings on the surface 0.29 eV (31%) too low and the 3 recombinations 0.28 eV (22%) too high. In rev-vdW-DF2, 29 differences between them of over 0.2 eV (0.87 on average) were 58% off, and 86% had the right sign. So rev-vdW-DF2 missed our pass mark (0.2 eV and 25%, with differences under 50% off and 85% right in sign). RPBE met it. Trends between faces are barely tested. No measured case had a halogen, a precursor or a large ligand, or was on Mo or a silicide.", "A random 162 steps were searched again on PET-MAD alone, about three times as hard and from another seed. In rev-vdW-DF2 its top was over 0.1 eV lower (about 14% of a typical barrier) in 24, and that much higher in 11. Only 10 of the lower ones were converged saddles that lead to the products, and those were at most 0.5 eV lower.", "As a test of the program alone, VASP made r²SCAN+rVV10 single points on the same structures for 1099 steps of smaller fragments without spin. Its barriers differed from our DFT code's by a mean 0.004 eV (0.6% of their mean size), and by at most 0.03."], "outcome": "The top is a saddle that was converged on DFT's forces, with a negative curvature along its mode. DFT relaxations from its two sides gave the structures before and after it. Those could stop at 0.05 eV/Å, so either may be a shelf and no true minimum.", "top_above_the_reactants_eV": {"rev-vdW-DF2": 0.39, "r²SCAN+rVV10": 0.29, "optB88-vdW": 0.49, "RPBE": 0.57, "range": "0.28 eV, 64% of their mean size (0.20 eV without RPBE)"}, "reaction_energy_eV": {"rev-vdW-DF2": -0.16, "r²SCAN+rVV10": -0.24, "optB88-vdW": -0.09, "RPBE": 0.0, "range": "0.24 eV, 196% of their mean size (0.15 eV without RPBE)", "signs": "too near zero to tell"}, "rates": {"about": "By transition-state theory, at kT/h over the highest in free energy of the top and the two sides, with no tunnelling, diffusion or count of equivalent paths. Where two fragments meet, a constant is per site, and is to be multiplied by both coverages. The adsorbate's atoms vibrate harmonically on a rigid slab, with imaginary modes and those under 50 cm⁻¹ raised to that, which understates the entropy of what is loosely bound.", "°C": [200, 300, 400], "forward": {"rev-vdW-DF2_zero_point_change_to_the_top_eV": -0.02, "rev-vdW-DF2_prefactor_over_the_top_at_300_°C_per_s": "8.3e+11", "log10_rate_constant_per_s": {"rev-vdW-DF2": [7.9, 8.6, 9.1], "r²SCAN+rVV10": [9.0, 9.5, 9.9], "optB88-vdW": [6.9, 7.8, 8.4], "RPBE": [6.0, 7.1, 7.8], "range": [3.0, 2.4, 2.1], "range_without_RPBE": [2.1, 1.7, 1.5]}}, "backward": {"rev-vdW-DF2_zero_point_change_to_the_top_eV": -0.01, "rev-vdW-DF2_prefactor_over_the_top_at_300_°C_per_s": "6.1e+11", "log10_rate_constant_per_s": {"rev-vdW-DF2": [6.0, 7.0, 7.7], "r²SCAN+rVV10": [6.3, 7.2, 7.9], "optB88-vdW": [5.7, 6.7, 7.5], "RPBE": [5.8, 6.9, 7.6], "range": [0.6, 0.5, 0.4], "range_without_RPBE": [0.6, 0.5, 0.4]}}}, "in_rev-vdW-DF2": {"apart": {"SiFCH3*": "Si to 2 Ir", "CH3*": "C to 1 Ir", "SiF*": "Si to 3 Ir"}, "along_the_path": {"before": {"eV_against_the_top_on_the_structures_mesh": -0.38, "parting_C1–Si5_Å": 1.87, "bonded": "Si to 2 Ir"}, "top": {"eV_against_the_top_on_the_structures_mesh": 0.0, "parting_C1–Si5_Å": 2.13, "bonded": "C to 1 Ir; Si to 3 Ir"}, "after": {"eV_against_the_top_on_the_structures_mesh": -0.15, "parting_C1–Si5_Å": 2.74, "bonded": "C to 1 Ir; Si to 3 Ir"}}, "at_the_top": {"bonds_to_the_slab_Å": {"C1–Ir(s)": [2.3], "Si5–Ir(s)": [2.31, 2.31, 2.44]}, "own_bonds_Å": {"C1–H2": 1.1, "C1–H3": 1.1, "C1–H4": 1.1, "C1–Si5": 2.13, "Si5–F6": 1.6}, "bader_charge_e": 0.98, "bader_charges_e": {"C1": -0.51, "H2": 0.09, "H3": 0.05, "H4": 0.06, "Si5": 2.14, "F6": -0.85}, "work_function_eV": {"clean": 5.75, "with_it": 5.41}, "d_band_centre_of_the_bonded_atoms_when_clean_eV": -2.13, "largest_move_of_a_slab_atom_Å": 0.17, "wavenumbers_cm-1": "113i 95 128 178 219 236 278 344 395 598 762 867 1186 1365 1389 2919 2977 3015", "structure_Å": "C1 0.00 0.00 2.45; H2 0.02 1.09 2.30; H3 0.91 -0.23 3.03; H4 -0.91 -0.20 3.03; Si5 -0.01 -2.02 1.76; F6 -0.02 -2.58 3.26; Ir(s) -0.01 -0.17 0.16; Ir(s) -1.46 -2.62 0.06; Ir(s) 1.44 -2.63 0.07"}}, "run_times": ["a search for a fragment's poses with the learned potential PET-MAD (102 atoms): 728 s on 16 vCPUs (AMD EPYC).", "a search for a step's saddles with the learned potential PET-MAD (102 atoms): 1,370 s on 16 vCPUs (Intel Xeon).", "rev-vdW-DF2 search for a saddle and its ends in our DFT code, with the learned potential PET-MAD choosing the steps, 2 runs (102 atoms): 977 to 1,321 s each on 16 vCPUs (Intel Xeon).", "rev-vdW-DF2 relaxation of a slab in our DFT code (96 atoms): 58 s on 16 vCPUs (AMD EPYC).", "rev-vdW-DF2 single point on a slab in our DFT code, with a search for lower electronic states, 3 runs (96 to 102 atoms): 30 to 774 s each on 16 vCPUs (AMD EPYC, Intel Xeon).", "r²SCAN+rVV10 single point on a slab in our DFT code, with a search for lower electronic states, 2 runs (96 to 102 atoms): 206 to 358 s each on 16 vCPUs (AMD EPYC).", "optB88-vdW single point on a slab in our DFT code, with a search for lower electronic states, 2 runs (96 to 102 atoms): 52 to 89 s each on 16 vCPUs (AMD EPYC).", "RPBE single point on a slab in our DFT code, with a search for lower electronic states, 2 runs (96 to 102 atoms): 39 to 72 s each on 16 vCPUs (AMD EPYC).", "searches for saddles and their ends with a learned potential, and not DFT (102 atoms): 13 s on one shared H100.", "rev-vdW-DF2 force constants of an adsorbate by finite differences in our DFT code (102 atoms): 2,551 s on 16 vCPUs (Intel Xeon)."]}